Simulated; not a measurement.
{"formula": "LaPdZn2Ga", "space_group": "Imm2", "property": "relaxed structure and formation energy", "method": {"name": "r²SCAN", "program": "dft", "known_error": "On alloys and other crystals with few anions or none in our tests, it missed measured formation enthalpies by 0.05 eV per atom and volumes by 1.5% on average. Its competing phases and elements may have used any of our builds. Put on one zero, their energies agreed within 0.13 meV per atom in nine of ten, but about one magnetic run in fifty ended in another state."}, "notes": ["A learned potential took the relaxation's first steps, and DFT finished it. No distortion of lower symmetry was looked for, except any that an order of spins or orbitals brings, so the crystal may be unstable against one.", "The hull is built from a list of measured and predicted phases of these elements, in the same method. Most of those were relaxed by a learned potential and then loosely by DFT, which in a few left the potential's cell as it was.", "In our tests the cohesive energies of 22 transition metals missed by 0.4 eV per atom on average, and a compound carries its elements' errors in proportion.", "The states at the Fermi level are averaged over about 0.1 eV.", "A label such as Zn1 counts that element's sites, in the structure's order.", "Our list of phases has no other structure of this formula, so none was compared."], "structure": {"cell": {"a": 4.465, "b": 4.517, "c": 9.664}, "sites": [["La", "2a", 0, 0, 0], ["Pd", "2b", 0, 0.5, 0.2576], ["Zn", "2a", 0, 0, 0.6299], ["Zn", "2b", 0, 0.5, 0.7494], ["Ga", "2a", 0, 0, 0.3741]], "relaxed_in": "r²SCAN", "before_relaxation": {"source": "a calculated one from the Alexandria database", "space_group": "Imm2", "cell": {"a": 4.507, "b": 4.54, "c": 9.747}, "sites": [["La", "2a", 0, 0, 0], ["Pd", "2b", 0, 0.5, 0.2582], ["Zn", "2a", 0, 0, 0.6298], ["Zn", "2b", 0, 0.5, 0.75], ["Ga", "2a", 0, 0, 0.3754]]}}, "values": {"formation_energy_eV_per_atom": -0.596, "energy_above_hull_meV_per_atom": 61, "cohesive_energy_eV_per_atom": 3.36, "band_gap_eV": 0.0, "states_at_fermi_level_per_eV_per_atom": 0.54, "unenhanced_sommerfeld_coefficient_mJ_per_K2_per_mol_of_atoms": 1.28, "density_g_per_cm3": 7.6, "volume_Å3_per_atom": 19.49, "magnetic_order": "none", "dimensions_of_bonding": 3, "is_polar": true, "nearest_neighbours_Å": {"Zn–Ga": 2.47, "Pd–Ga": 2.52, "Zn–Zn": 2.54, "La–Pd": 3.24}, "neighbours": {"La": "4 Pd (2 at 3.24 and 2 at 3.36 Å), 9 Zn at 3.29 to 3.58 Å and 4 Ga at 3.40 Å", "Pd": "2 Ga at 2.52 Å, 2 Zn at 2.55 Å and 4 La (2 at 3.24 and 2 at 3.36 Å) [4 more Zn at 3.18 Å]", "Zn1": "1 Ga at 2.47 Å, 2 Zn at 2.54 Å, 2 Pd at 2.55 Å and 5 La (4 at 3.41 and 1 at 3.58 Å)", "Zn2": "2 Zn at 2.54 Å, 2 Ga at 2.54 Å, 4 Pd at 3.18 Å and 4 La (2 at 3.29 and 2 at 3.31 Å)", "Ga": "3 Zn (1 at 2.47 and 2 at 2.54 Å), 2 Pd at 2.52 Å and 4 La at 3.40 Å"}, "lowest_mixture_of_other_formulas": [{"formula": "LaPd2Zn4", "space_group": "P4_2/mnm", "share_of_atoms": 0.7, "formation_energy_eV_per_atom": -0.586, "structure_is_from": "Alexandria"}, {"formula": "LaGa2", "space_group": "P6/mmm", "share_of_atoms": 0.3, "formation_energy_eV_per_atom": -0.819, "structure_is_from": "the Materials Project"}], "energy_above_that_mixture_meV_per_atom": 61}, "notes_on_the_results": {"notes": ["The formation energy is relative to double hcp La, fcc Pd (ferromagnetic in r²SCAN, unlike the real metal; the moments lower that metal by about 10 meV per Pd atom), hcp Zn and α-Ga.", "No lower state came from starting with parallel or opposed spins."]}, "run_times": {"relaxation_and_ground_state": ["The learned potential PET-MAD, first guess at the structure, which DFT may not use (5 atoms): 10 s on 4 vCPUs (AMD EPYC).", "r²SCAN single point, 10 runs: from 7 s (5 atoms, 480 k-points, light settings) to 44 s (10 atoms, 160 k-points, spin-polarised, light settings) on 4 vCPUs, summing to 3.0 min.", "r²SCAN single point, 3 runs (10 atoms, spin-polarised, light settings): from 13 s to 29 s (both of those: 240 k-points) on 16 vCPUs, summing to 70 s.", "r²SCAN relaxation (5 atoms, 432 k-points, 7 steps): 15 s on 4 vCPUs (AMD EPYC).", "r²SCAN relaxation (5 atoms, 972 k-points, 5 steps): 20 s on 16 vCPUs (Intel Xeon).", "r²SCAN single point with band energies (5 atoms, 432 k-points, bands at 348 k-points): 19 s on 4 vCPUs (AMD EPYC).", "Together these used 39 vCPU-minutes."]}}